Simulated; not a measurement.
{"formula": "Mg2SnGeP4", "space_group": "I-4", "property": "point defect", "of": {"defect": "Sn vacancy"}, "method": {"name": "HSE06 supercell at one k-point, with the atoms held where r²SCAN left them after a search in PBEsol, and corrected for its size", "program": "VASP 6.6.1, with our DFT code for the band gap and the permittivities, and pydefect 0.10.1 for the correction", "known_error": "This sort of defect wasn't checked systematically, but donors' levels deeper than 0.1 eV were 0.3 eV from measured ones on average, and anion vacancies' 0.5 eV."}, "notes": ["Charges from +4 to −4 were calculated, in a supercell of 48 atoms whose images lie 10.8 Å apart. There, at one mean-value k-point, away from Γ, VASP relaxed 52 defect structures with PBEsol, and then, with r²SCAN, the best at each charge that the defect held. A relaxation stops, often at its first step in the second functional, once it is predicted to gain under 4 meV more in the first or 8 meV in the second, and that gain is counted. One that runs out of steps may have up to 50 meV left. The size correction (after Kumagai and Oba) uses a static permittivity of 10.5 to 11.1 by axis.", "VASP then ran HSE06 on seven of the defect's structures and on the perfect cell, with the atoms held. Those are the states that were stable in r²SCAN or might become so, and the hybrid hasn't tested any other charge. The valence-band top is the perfect cell's highest level, moved by r²SCAN's step from its k-point to the true top, and the gap of 2.3 eV is HSE06's by our DFT code. These values leave out spin–orbit coupling, which hardly changes the ground state's gap.", "The remaining notes are on the crystal's structure and ground state.", "The gap in r²SCAN is typically 20 to 30% too narrow, by our tests."], "caution": "Some of these results are doubtful; see the notes after them.", "structure": {"cell": {"a": 5.827, "c": 11.085}, "sites": [["Mg", "2a", 0, 0, 0], ["Mg", "2c", 0, 0.5, 0.25], ["Sn", "2b", 0, 0, 0.5], ["Ge", "2d", 0, 0.5, 0.75], ["P", "8g", 0.2329, 0.2652, 0.6309]], "relaxed_in": "r²SCAN", "starting_structure": "a calculated one from the Open Quantum Materials Database"}, "values": {"host_band_gap_eV": 2.27, "stable_charges": [2, 1, 0, -2], "further_charges_may_be_stable": true, "transition_levels": [{"charges": "+2/+1", "above_valence_band_eV": 0.73, "below_conduction_band_eV": 1.55}, {"charges": "+1/0", "above_valence_band_eV": null, "below_conduction_band_eV": null}, {"charges": "0/-2", "above_valence_band_eV": 2.03, "below_conduction_band_eV": 0.25}]}, "ground_state": {"method": "r²SCAN", "program": "our DFT code", "energy_above_hull_meV_per_atom": 7, "magnetic_order": "none"}, "notes_on_the_results": {"notes": ["A hybrid can put a charge's structures and spins in another order than r²SCAN does, and tends to favour bonds between anions. So any other one that r²SCAN had relaxed was to be repeated too, if by r²SCAN's differences of energy it would come within 0.2 eV of being stable in HSE06, within 0.5 eV at a charge that HSE06 hadn't yet run, or within 0.8 eV where it has more such bonds than r²SCAN's choice. That added three runs, at a charge of 0, −1 and −2. For the charge of 0, another structure lies 0.05 eV below the first one that HSE06 ran, and takes its place. r²SCAN had put it about as low as its own choice. One further state at a charge of +3 was left out, since r²SCAN holds its carriers only loosely. It may be stable all the same.", "As the Fermi level rises through the gap, the defect's charge goes from +2 to +1, then 0, then −2. (+2/+1) lies 0.73 eV above the valence-band top and 1.55 eV below the conduction-band bottom. (0/−2) lies 2.03 eV above the valence-band top and 0.25 eV below the conduction-band bottom. It takes more than one electron at once (negative U), and there the charge −1 lies 0.17 eV higher.", "At a charge of −2, one P atom nearby moves 2.2 Å, into the empty site, and then has 2 P at 2.21 Å and 1 Mg at 2.69 Å. At a charge of 0, one P atom nearby moves 2.6 Å, into the empty site, and then has 3 P at 2.22 to 2.27 Å. At a charge of +1, with one unpaired electron and 50% of the atoms' spin on one Ge, one P atom nearby moves 2.5 Å, into the empty site, and then has 3 P at 2.22 to 2.26 Å. At a charge of +2, one P atom nearby moves 2.5 Å, into the empty site, and then has 3 P at 2.22 to 2.25 Å.", "At a charge of −2 or above, the vacancy's holes can bond the anions around it in many ways. So further starting structures brought those anions together, or moved one towards the empty site. The most promising new structures, if any, were also relaxed in r²SCAN, and count where it finds them clearly lower. A still lower one isn't ruled out. That near the conduction-band bottom, and at so high a charge, (0/−2) may not lie in the gap at all, given the error of the correction for the cell's size.", "At a charge of −2, 0, +1 and +2 it has in effect become P on Sn's site beside a vacancy of P. No barrier to that change was calculated, so a plain vacancy may persist, with other levels. Only the nearest neighbours are listed, so longer bonds may be left out.", "The study in r²SCAN has these doubts, which the hybrid hasn't tested. With the Fermi level at the conduction-band bottom, Ge on Sn's site and a distant vacancy of Ge together cost 0.6 eV less, so there this vacancy may turn into such a pair. With the Fermi level at the conduction-band bottom, Mg on Sn's site and a distant vacancy of Mg together cost 2.3 eV less, so there this vacancy may turn into such a pair.", "The charge +1 is stable by only 0.01 eV, which is within this method's error, so it may not be stable at all.", "Separate calculations, on this crystal or similar ones, suggest that, at a charge of 0, −1, −2, −3 or −4, the vacancy may have a lower structure than this search found. So the values that this is estimated to change most aren't given, and others may be off by some tenths of an eV. The other values and notes are for the structures that were found, which may persist behind a barrier that wasn't calculated."]}, "run_times": {"this_property": ["Our DFT code, r²SCAN single point (8 atoms, 4×4×4 k-mesh): 5 s on 4 vCPUs (Intel Xeon 6975P-C).", "Our DFT code, HSE06 single point with band energies (8 atoms, 4×4×4 k-mesh, bands at 2 k-points): 51 s on 16 vCPUs (AMD EPYC).", "Our DFT code, r²SCAN single point with band energies (8 atoms, 5×5×5 k-mesh, bands at 4 k-points): 8 s on 4 vCPUs (AMD EPYC).", "Our DFT code, r²SCAN DFPT Γ-point phonons, permittivity and Born charges with their ground state (8 atoms, 75 k-points, 7×7×7 k-mesh for the density and further k-points of its own for the field's response): 69 s on 4 vCPUs (AMD EPYC 9R45).", "pydefect, finite-size charge corrections, 70 runs: 1 to 4 s each on 4 vCPUs, summing to 2.9 min.", "Its runs, timed or not, include those on the perfect crystal, and the semilocal search for the defect's structures."]}}